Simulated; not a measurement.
{"formula": "AgSbO3", "space_group": "Fd-3m", "property": "an insulator's quasiparticle gap, as photoemission measures it", "method": {"name": "G₀W₀, starting from the crystal as relaxed in r²SCAN", "program": "dft", "settings": {"start": "HSE06"}, "as_run": ["G₀W₀ from HSE06, by the DFT code, on the structure that r²SCAN relaxed in the DFT code, with the screening's full dependence on frequency and without spin–orbit coupling or phonons."], "by_quantity": ["band gap, least direct gap: G₀W₀ from HSE06"], "in_general": "One step of many-body perturbation theory corrects a starting functional's band edges for screened exchange and correlation. Excitons, phonons and spin–orbit coupling, which usually lower absorption edges, are left out. Started from r²SCAN it averaged 0.1 eV above 24 simple solids' measured gaps, and started from HSE06 0.3, scattering by 0.2. Those tests extrapolated the basis, where this calculation takes the DFT code's correction for it, and their errors needn't hold where compact d or f levels form a band edge. The DFT code calculates the quasiparticle levels. Our own scripts extrapolate them in k-points, apply the DFT code's correction for the incomplete basis, interpolate the corrections onto the crystal's denser bands, and for heavy atoms may estimate spin–orbit coupling from its effect in r²SCAN."}, "notes": ["G₀W₀ from HSE06, by the DFT code, on the structure that r²SCAN relaxed in the DFT code, with the screening's full dependence on frequency and without spin–orbit coupling or phonons."], "caution": "Some of these results are doubtful; see the notes after them.", "values": {"band_gap_by_G₀W₀_from_HSE06_in_eV": 3.24, "least_direct_gap_by_G₀W₀_from_HSE06_in_eV": 3.27, "excess_of_the_least_direct_gap_over_the_band_gap_by_G₀W₀_from_HSE06_in_eV": 0.03}, "structure": {"origin_choice": 2, "cell": {"a": 10.285}, "sites": [["Ag", "16c", 0, 0, 0], ["Sb", "16d", 0.5, 0.5, 0.5], ["O", "48f", 0.4257, 0.125, 0.125]], "relaxed_in": "r²SCAN", "starting_structure": "a measured one from the Crystallography Open Database"}, "notes_on_the_results": {"notes": ["Band gap by G₀W₀: 3.24 eV, indirect, from L to Γ. The least direct gap is 3.27 eV, at Γ. Other k-points, in another valley or along a flat band, lie so near an edge in energy that whether the gap is direct is too close to tell. Taken at face value, the valence band is 0.02 eV lower at a point near k = (0.25, 0.25, 0.25) than at L. In r²SCAN the valence-band top is at Γ, where G₀W₀'s band is too near its own top to tell which is higher. Here k is in the reciprocal axes of the conventional cell.", "In HSE06, G₀W₀'s two edge states lie 2.11 eV apart. With bare exact exchange in place of HSE06's exchange and correlation they would lie 10.5 eV apart, so screening takes back 7.3 eV. The quasiparticles' weights Z are 0.79 at the top and 0.85 at the bottom.", "Convergence: 64 k-points, with the screening and the empty bands cut off at 100 eV, give an unconverged 2.69 eV between the final edge states. Extrapolating the mesh, from 16 and 64 points, changes that by −0.01 eV. The DFT code's own correction for the incomplete basis, taken from two further runs on that finer mesh, one without it and one with it and with the program's own choice of bands and screening cutoff, changes those states' separation by +0.56 eV. The numerical error is about ±0.25 eV, mostly from the basis. That error's share from the basis isn't measured for this crystal, but is taken as 40% of the correction, and at least 0.25 eV.", "The compact d levels of Ag converge very slowly with the basis in GW, so where they form a band edge, the gap rests on the DFT code's correction for that basis, and may be off by a few tenths of an eV. Spin–orbit coupling narrows r²SCAN's gap by 0.13 eV."], "on_the_method": {"caveats": ["The compact d levels of Ag converge very slowly with the basis in GW, so where they form a band edge, the gap rests on the DFT code's correction for that basis, and may be off by a few tenths of an eV.", "The numerical error is about ±0.25 eV, mostly from the basis. That error's share from the basis isn't measured for this crystal, but is taken as 40% of the correction, and at least 0.25 eV."], "uncertainty_of_the_calculation": {"band gap": "0.25 eV"}}}, "run_times": {"this_calculation": ["G₀W₀@HSE06 quasiparticle energies with their ground state (20 atoms, 16 k-points, 722 bands, 100 eV screening cutoff): 50 s on 4 vCPUs (AMD EPYC).", "G₀W₀@HSE06 quasiparticle energies with their ground state (20 atoms, 4×4×4 k-mesh, 722 bands, 100 eV screening cutoff): 79 s on 16 vCPUs (Intel Xeon).", "G₀W₀@HSE06 quasiparticle energies without the basis correction, with their ground state (20 atoms, 4×4×4 k-mesh, 722 bands, 100 eV screening cutoff): 57 s on 16 vCPUs (Intel Xeon).", "G₀W₀@HSE06 quasiparticle energies with the basis correction, with their ground state (20 atoms, 4×4×4 k-mesh, 475 bands, 100 eV screening cutoff): 54 s on 16 vCPUs (Intel Xeon).", "r²SCAN single point with band energies (20 atoms, 5×5×5 k-mesh, bands at 3 k-points): 5 s on 4 vCPUs (AMD EPYC 9R45).", "r²SCAN+SOC single point with band energies (20 atoms, 4×4×4 k-mesh, with a search for the band edges over many further k-points): 9 s on 16 vCPUs (AMD EPYC).", "Together these used 57 vCPU-minutes."]}}